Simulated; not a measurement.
{"formula": "NaNbO3", "space_group": "Cmcm", "property": "band gap", "method": {"name": "HSE06, without phonons or spin–orbit coupling, but for the values that name the coupling", "program": "dft", "known_error": "In our tests on 25 oxides of early transition metals to which it gave 2 to 4 eV, HSE06 missed the measured gap, mostly an edge of absorption, by 0.4 eV on average, and was usually too wide."}, "notes": ["HSE06's band edges were sought on its k-mesh, at points where the ground state's bands lie at or near their edges, and where its own levels pointed to a narrower gap. So a place that symmetry doesn't fix is usually taken from those bands, and is only rough.", "Coordinates of k are in the reciprocal axes of the conventional cell.", "The remaining notes are on the crystal's structure and ground state.", "A real form can lie above another if it is made at high pressure or temperature. DFT can also misrank two forms, as r²SCAN puts rutile above anatase, and hcp Co above bcc."], "values": {"band_gap_eV": 3.14, "gap_type": "indirect, but nearly direct", "valence_top_at": "near k = (0.4, 0, 0)", "conduction_bottom_at": "Γ", "least_direct_gap_eV": 3.15, "least_direct_gap_at": "near k = (0.28, 0, 0)", "band_gap_with_spin_orbit_eV": 3.12}, "measured": ["Measured on NaNbO3 (Pbcm): band gap 3.4 eV (photoconductivity).", "Measured on NaNbO3 (Pbcm): band gap 3.4 eV (approximate typical value).", "Measured on NaNbO3 (Pbcm): smallest direct gap 4.45 eV (295 K, spectroscopic ellipsometry)."], "structure": {"cell": {"a": 7.72, "b": 7.809, "c": 7.819}, "sites": [["Na", "4c", 0, 0.0037, 0.25], ["Na", "4c", 0, 0.5119, 0.25], ["Nb", "8d", 0.25, 0.25, 0], ["O", "8e", 0.2055, 0, 0], ["O", "8f", 0, 0.2924, 0.0405], ["O", "8g", 0.2085, 0.7433, 0.25]], "relaxed_in": "r²SCAN", "starting_structure": "a calculated one from the Materials Project"}, "ground_state": {"method": "r²SCAN", "program": "dft", "energy_above_hull_meV_per_atom": 9, "band_gap_eV": 2.24, "magnetic_order": "none"}, "notes_on_the_results": {"notes": ["The gap with spin–orbit coupling is HSE06's, less the 0.02 eV that the coupling takes from the gap in r²SCAN on this structure.", "The remaining notes are on the crystal's structure and ground state.", "The crystal lies 9 meV per atom above another structure of this formula, a measured one (COD 9013407) in space group R3c."]}, "run_times": {"this_property": ["HSE06 single point with band energies (20 atoms, 45 k-points, bands at 6 k-points): 20 s on 16 vCPUs (AMD EPYC).", "r²SCAN+SOC single point with band energies (20 atoms, 36 k-points, with a search for the band edges over many further k-points): 10 s on 16 vCPUs (AMD EPYC).", "Together these used 8.0 vCPU-minutes.", "Of these, the runs added for a study of the band edges with spin–orbit coupling (methods run: r²SCAN+SOC) used 2.7 vCPU-minutes.", "A calculation may also rest on runs that weren't added for it."]}}